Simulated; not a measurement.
{"formula": "TlIn5Se8", "space_group": "C2/m", "property": "orbital make-up of the electronic states", "method": {"name": "r²SCAN+rVV10, with Löwdin's projections of the states", "program": "our DFT code", "known_error": "In our tests on 61 crystals, our DFT code and VASP agreed within 0.05 eV on a centre and 1 point on a share nine times in ten, but another choice of orbitals often changes a share by 10 to 60% of itself, and typically moves a centre by 0.1 eV, or by 0.3 for an early metal's d and 0.7 for a metal's p."}, "notes": ["Our DFT code projects the states on free atoms' orbitals, made orthogonal by Löwdin's method, and our own script averages over energy, so counts and shares are approximate.", "A shell's centre is the mean energy of the middle 80% of its filled states, over all its element's atoms, and its marks are the means around their 10% and 90% points. Its count includes its share of the bonds, so a formally empty shell has one too.", "Energies are from the valence-band top, and states are counted down to −17 eV. A shell may have gaps between its marks, so its centre is a mean and needn't be a level. Weight in a distant band can pull a mark far out, and the centre too.", "The shares of the highest filled and the lowest empty state are means over any states that are degenerate with them. Those within 0.3 eV can differ, since a flatter band nearby can outweigh that state.", "The rest of the states lies in shells that aren't named, such as most elements' outer s, or in no orbital, as between the atoms.", "These states are calculated without spin–orbit coupling, which would split In 5p, Se 4p and Tl 6p.", "The remaining notes are on the crystal's structure and ground state.", "The gap in r²SCAN+rVV10 is typically 20 to 30% too narrow, by our tests."], "values": {"filled_shells": {"Tl 6s": {"electrons_per_atom": 1.9, "centre_eV": -4.67, "lower_mark_eV": -5.9, "upper_mark_eV": -1.5}, "Tl 6p": {"electrons_per_atom": 0.8, "centre_eV": null, "lower_mark_eV": null, "upper_mark_eV": -1.0}, "In 5s": {"electrons_per_atom": 1.0, "centre_eV": -5.6, "lower_mark_eV": -11.3, "upper_mark_eV": -3.3}, "In 5p": {"electrons_per_atom": 1.6, "centre_eV": null, "lower_mark_eV": null, "upper_mark_eV": -1.4}, "Se 4p": {"electrons_per_atom": 4.5, "centre_eV": -2.12, "lower_mark_eV": -5.1, "upper_mark_eV": -0.5}}, "shares_within_0.3_eV_of_the_valence_band_top_percent": {"Se 4p": 95, "In 5p": 2, "Tl 6s": 1, "the rest": 2}, "shares_within_0.3_eV_of_the_conduction_band_bottom_percent": {"In 5s": 42, "Se 4p": 34, "In 5p": 7, "Tl 6p": 7, "the rest": 10}, "shares_of_the_highest_filled_state_percent": {"Se 4p": 98, "the rest": 2}, "shares_of_the_lowest_empty_state_percent": {"In 5s": 47, "Se 4p": 37, "In 5p": 7, "the rest": 10}}, "structure": {"cell": {"a": 19.804, "b": 4.015, "c": 9.675, "beta": 102}, "sites": [["Tl", "2a", 0, 0, 0], ["In", "2d", 0, 0.5, 0.5], ["In", "4i", 0.1394, 0, 0.394], ["In", "4i", 0.218, 0, 0.8395], ["Se", "4i", 0.0871, 0, 0.6214], ["Se", "4i", 0.2604, 0, 0.345], ["Se", "4i", 0.3389, 0, 0.0282], ["Se", "4i", 0.4371, 0, 0.7306]], "relaxed_in": "r²SCAN+rVV10", "starting_structure": "a calculated one from the Materials Project"}, "ground_state": {"method": "r²SCAN+rVV10", "program": "our DFT code", "energy_above_hull_meV_per_atom": 1, "magnetic_order": "none"}, "notes_on_the_results": {"notes": ["Part of Tl 6p lies far down, among the s bands, which pull its lower mark down to −12.5 eV, and can pull its centre too, which comes out at −3.83 eV, so neither is given as a value.", "Part of In 5p lies far down, among the s bands, which pull its lower mark down to −12.7 eV, and can pull its centre too, which comes out at −5.30 eV, so neither is given as a value."]}, "run_times": {"this_property": ["Our DFT code, r²SCAN+rVV10 single point with density of states (14 atoms, 147 k-points, 1,176-point k-mesh for the density of states): 2.0 min on 16 vCPUs (Intel Xeon)."]}}